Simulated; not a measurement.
{"property": "capture of carriers at a defect's level", "host": "wurtzite GaN", "formula": "GaN", "space_group": "P6_3mc", "defect": "Si on a site of Ga next to a vacancy of N", "symbol": "Si_Ga–v_N", "level": "(+3/+2)", "method": "Every value is calculated by DFT, and not measured, in our plane-wave PAW DFT code. Each is under its method's name: the screened hybrid HSE06; DD-r²SCAN, which is r²SCAN with a share of 1/ε∞ = 0.184 of unscreened exact exchange; the middle-range hybrid HISS; or plain r²SCAN, whose gap is too narrow. The cell has 156 sites, on r²SCAN's lattice, with one mean-value k-point and smooth cutoffs centred on 480 eV (HSE06 and HISS) and 510 eV (DD-r²SCAN and r²SCAN). Each charge's start came from a search of many sites, shapes and spins in r²SCAN and HSE06, on an earlier build. HSE06 relaxed those starts. To find two states that a downhill path joins, one charge's structure is then given the other charge and relaxed. Each method relaxed both states at those spins, and followed each along the line through the minima, with closed shells kept unpolarised. Lower electronic states were searched for at both minima's structures, and not at the other points. The points take a looser SCF tolerance than the default, which moved a test's energy by under 0.2 meV. Where the carrier leaves its orbital on the defect, the difference of the two curves is extended as a straight line. Levels have Kumagai and Oba's correction (Phys. Rev. B 89, 195205), and count from that method's own band edges. The ions beyond the cell are added, as a second vibration that a point charge displaces, to the relaxation energies, Huang–Rhys factors, light, barriers and cross-sections. Cross-sections follow Alkauskas, Yan and Van de Walle (Phys. Rev. B 90, 075202), on each method's anharmonic curves. All take HSE06's electron–phonon coupling with the bands within 26 meV of the edge, uncorrected for the cell's charge, and a point charge's Sommerfeld factor at HSE06's harmonic mean mass. That analysis is by our own code. There is no spin–orbit coupling, dispersion term, vibrational entropy or narrowing of the gap by vibrations.", "lab_check": {"result": "This kind missed most of the marks that were set before it was compared with measurements. Only its levels passed. The figures are HSE06's, mostly for Si, Ge and GaN, and no gate oxide or silicon nitride was checked.", "levels": "Passed in HSE06 and DD-r²SCAN, and missed in the other two. 55 of 57 were found, and missed by 0.13 eV on average (10% of the gap), and by up to 0.67. DD-r²SCAN's missed by 0.13, HISS's by 0.18 and r²SCAN's by 0.28. Differences within a host missed by 0.14 eV, which is 90% of their mean size, though those over 0.2 eV had the right sign in 93% of pairs. The only three in oxides (Ga₂O₃ and ZnO) were all about 0.4 eV too shallow (34 to 71% of their depth). HSE06's gaps of GaN and AlN are 8% too narrow, and the other hybrids' 5 to 16% too wide. Oxides' gaps may be further off.", "relaxation_energies": "Missed. 20 were too large by 0.17 eV on average (53% of the measured mean), as an offset and not a factor, and the other hybrids' were larger still. In GaN about 0.07 eV of that comes from how the measured ones are defined. Changes within a host were good to 28%, and those over 0.1 eV had the right sign in 96% of pairs. Ten phonon energies were 37% too low, largely as they leave out the ions beyond the cell.", "light": "Missed. All 16 energies were too low, by 0.45 eV on average (17%; DD-r²SCAN's missed by 12% and HISS's by 11%) and by up to 1.3 in ZnO, though changes over 0.2 eV within a host all had the right sign. Ten widths in GaN were within 11% on average, but their order was unreliable.", "cross_sections": "Missed badly. 30 of 44 got a value. The 16 that release under three times their relaxation energy were off by a median factor of 10, and by up to 10⁵. The other 14 were off by a median factor of about 6,000, and by up to 10¹⁰ or more, nearly all too low, as were all 7 at attractive centres.", "barriers": "Missed. The cross-sections' own had a value for only 11, which missed by 0.02 eV on average, or as much as their size. Of the 16 classical barriers on the curves, 8 were under 0.1 eV, and the rest were 0.12 to 2.3 eV. So a high barrier or a small cross-section here doesn't show that the real capture is slow."}, "known_error": "A random sample, of 69 levels of 25 defects, was repeated in HSE06 in a cell about twice as large, at one k-point. In gaps over 2 eV the levels moved by 0.3% of the gap on average, the relaxation energies by 1.5% of their mean and the barriers by 5% of theirs. In narrower gaps those were 1.3%, 7% and 27%, the last mostly in a few cases. Cross-sections typically moved under twofold, but at worst by over 10⁵ (in Ge). By the later, fuller set of those repeats, about one in nine distances between the minima, and one in seven Huang–Rhys factors, moved by 10% or more. Searching 26 crossings in all coordinates changed their barriers by about 20% of their mean, and lowered 5 by over 0.1 eV. In a small cell, VASP's HSE06 repeated 172 sums of the two relaxation energies to 0.3% of their mean in the wider gaps, and to 0.5% in the narrower. In one more it ended in another electronic state, and was 55% higher. A barrier that rests on an extended curve is rough. Searching 61 defects again, with three times the random moves, found a lower state at 7 of their 183 stable charges (4%).", "definitions": "Q is the mass-weighted distance along the straight line from the higher charge's minimum (x = 0) to the lower's (x = 1). A charge's relaxation energy is its energy at the other's structure above its own minimum. Its phonon energy is from the cell's curvature along Q about that minimum, and its Huang–Rhys factor counts the phonons in its relaxation. A barrier on the curves is the least classical energy at which the two states meet, with the carrier at its band's edge. Tunnelling or a crossing off the line can make a real activation energy far lower, and a repulsive centre's field adds to it. Marcus's is (released − λ)²/4λ, for the mean relaxation energy λ, where the two are within twofold. A capture is inverted if it releases more than the final charge's relaxation energy. Light's energies are vertical ones, between the level and that band's edge. They're given where they lie in the gap and both charges keep the carrier on the defect, and don't show that it glows. A width is at half height, for a Gaussian. It takes one vibration along the line for all those in the cell, and so is narrower than they would give wherever soft and stiff ones both take part. A cross-section is for direct capture by many phonons alone, into one final structure, and is the coefficient over √(3kT/m), with the density-of-states mass. It leaves out capture through excited or hydrogen-like states, other vibrations, Auger capture and light, so a real one can be far larger. The carrier is taken to be in its band, though many oxides trap holes by themselves. A host's atom between the sites, with an empty site beside it, has sometimes just swung aside by about 1 Å, with its bonds whole. A small v is a vacancy.", "notes_with_values_in_HSE06_unless_they_name_another_method": ["Some of these results are doubtful; see the notes after them."], "band_gap_eV": {"HSE06": 3.21, "DD-r²SCAN": 3.69, "HISS": 4.06, "r²SCAN": 2.36}, "level_above_valence_band_eV": {"HSE06": 0.09, "DD-r²SCAN": 0.37, "HISS": 0.56, "r²SCAN": -0.44}, "distance_between_the_minima_u½Å": {"HSE06": 3.0, "DD-r²SCAN": 2.98, "HISS": 3.02, "r²SCAN": 2.92}, "longest_move_of_an_atom_Å": {"HSE06": 0.28, "DD-r²SCAN": 0.24, "HISS": 0.3, "r²SCAN": 0.21}, "part_of_each_relaxation_energy_from_ions_beyond_the_cell_eV": 0.14, "states": [{"charge": 3, "net_spin_μB": 1, "structure_in_HSE06": "One Si lies 0.41 Å from a 4-fold site of Ga, with 3 N at 1.71 Å. A 4-fold site of N is empty, 2.37 Å from the Si.", "relaxation_is_a_rough_one_from_an_extended_curve_in": "r²SCAN", "relaxation_energy_eV": {"HSE06": 0.83, "DD-r²SCAN": 0.85, "HISS": 0.95, "r²SCAN": 0.68}, "phonon_energy_meV": {"HSE06": 24, "DD-r²SCAN": 25, "HISS": 26, "r²SCAN": 24}, "Huang_Rhys_factor": {"HSE06": 30.0, "DD-r²SCAN": 30.0, "HISS": 33.0, "r²SCAN": 25.0}}, {"charge": 2, "net_spin_μB": 0, "structure_in_HSE06": "One Si lies on a 4-fold site of Ga, with 3 N at 1.75 Å. A 4-fold site of N is empty, 2.08 Å from the Si.", "relaxation_energy_eV": {"HSE06": 0.97, "DD-r²SCAN": 0.96, "HISS": 1.05, "r²SCAN": 0.85}, "phonon_energy_meV": {"HSE06": 30, "DD-r²SCAN": 29, "HISS": 31, "r²SCAN": 28}, "Huang_Rhys_factor": {"HSE06": 29.0, "DD-r²SCAN": 30.0, "HISS": 31.0, "r²SCAN": 27.0}}], "electron_capture": {"reaction": "Si_Ga–v_N(+3) + e⁻ → Si_Ga–v_N(+2)", "centre": "attractive", "energy_released_eV": {"HSE06": 3.13, "DD-r²SCAN": 3.32, "HISS": 3.5, "r²SCAN": 2.81}, "barrier_rests_on_an_extended_curve_in": "HSE06, DD-r²SCAN and r²SCAN", "Marcus's_barrier_eV": {"HSE06": 1.38, "DD-r²SCAN": 1.61, "HISS": 1.56, "r²SCAN": 1.35}, "emitted_light_eV": {"HSE06": 2.16, "DD-r²SCAN": 2.36, "HISS": 2.45, "r²SCAN": 1.95}, "its_width_at_0_K_eV": {"HSE06": 0.44, "DD-r²SCAN": 0.44, "HISS": 0.46, "r²SCAN": 0.42}, "doubts_on_the_cross_section": "In HSE06 the capture releases over three times its relaxation energy, where one vibration gives far too little, and other routes usually take over. An attractive centre often captures much faster through its hydrogen-like states.", "direct_multiphonon_cross_section_at_300_K_cm²": {"HSE06": 1.6e-24, "DD-r²SCAN": "under 1e-24", "HISS": "under 1e-24", "r²SCAN": 4e-23}, "in_HSE06": {"coupling_eV_per_u½Å": 0.07, "coupling_taken_at": "Si_Ga–v_N(+2)", "Sommerfeld_factor_at_300_K": 22.0, "coefficient_at_300_K_cm³_per_s": 4.2e-17, "cross_section_cm²": {"150 K": "under 1e-24", "450 K": 1.3e-22}}}, "hole_capture": {"reaction": "Si_Ga–v_N(+2) + h⁺ → Si_Ga–v_N(+3)", "centre": "repulsive", "energy_released_eV": {"HSE06": 0.09, "DD-r²SCAN": 0.37, "HISS": 0.56, "r²SCAN": -0.44}, "barrier_on_the_curves_eV": {"DD-r²SCAN": 0.08, "HISS": 0.05}, "Marcus's_barrier_eV": {"HSE06": 0.18, "DD-r²SCAN": 0.08, "HISS": 0.05, "r²SCAN": 0.48}, "absorbed_light_that_frees_the_carrier_eV": {"HSE06": 1.06, "DD-r²SCAN": 1.33, "HISS": 1.61, "r²SCAN": 0.41}, "doubts_on_the_cross_section": "With the coupling at Si_Ga–v_N(+2) instead, HSE06 gives 1.5e-21 cm². A point charge overstates the repulsion of so heavy or weakly screened a carrier.", "direct_multiphonon_cross_section_at_300_K_cm²": {"HSE06": 5.3e-24, "DD-r²SCAN": 5e-22, "HISS": 1.8e-21, "r²SCAN": "under 1e-24"}, "its_range_among_the_hybrids_in_decades": 2.5, "in_HSE06": {"coupling_eV_per_u½Å": 0.0024, "coupling_taken_at": "Si_Ga–v_N(+3)", "Sommerfeld_factor_at_300_K": 7.2e-05, "coefficient_at_300_K_cm³_per_s": 5.3e-17, "cross_section_cm²": {"150 K": "under 1e-24", "450 K": 1.3e-22}, "its_activation_energy_near_300_K_eV": 0.23}}, "agreement_between_methods": {"the_level_lies": {"in the gap's lower half": "HSE06, DD-r²SCAN and HISS", "outside the gap": "r²SCAN"}, "the_lower_barrier_on_the_curves_is": {"the hole's": "HSE06, DD-r²SCAN, HISS and r²SCAN"}, "the_electron's_capture_is": {"inverted": "HSE06, DD-r²SCAN, HISS and r²SCAN"}, "the_hole's_capture_is": {"not inverted": "HSE06, DD-r²SCAN, HISS and r²SCAN"}, "range_of_λ_among_the_hybrids_as_percent_of_its_mean": 11}, "atoms_in_HSE06": {"orbital_that_takes_the_carrier": "By Löwdin's projections at x = 0.5 and one k-point, which can make like atoms differ, it has 14% on Ga2 (mostly p), 14% on Ga1 (mostly p), 13% on Ga3 (mostly p) and 12% on Si1 (mostly p), and 6% on the half of the atoms that is furthest from the defect.", "bonds_and_near_distances_that_change_most_Å_from_+3_to_+2": ["Ga2–Si1 3.692 → 3.320", "Ga1–Si1 3.690 → 3.320", "Ga3–Si1 3.694 → 3.326", "N2–Si1 1.708 → 1.747", "N3–Si1 1.709 → 1.747", "N1–Si1 1.708 → 1.747", "Ga2–N5 1.893 → 1.925", "Ga1–N4 1.893 → 1.926", "Ga3–N6 1.893 → 1.925"], "shortest_distances_between_a_vacancy's_neighbours_Å": ["Ga–Ga 3.51 → 3.26 (3.18 in the perfect crystal)", "Ga–Ga 3.52 → 3.27 (3.18 in the perfect crystal)", "Ga–Ga 3.52 → 3.27 (3.18 in the perfect crystal)", "Ga–Si 3.69 → 3.32 (3.18 in the perfect crystal)", "Ga–Si 3.69 → 3.32 (3.18 in the perfect crystal)", "Ga–Si 3.69 → 3.33 (3.18 in the perfect crystal)"], "columns": "atom | place at x = 0, in Å from the defect's middle | move to x = 1, in Å | moments at x = 0 and 1, in μB | Bader charges likewise", "nearest_atoms": ["Si1 | 0.00 0.00 -1.18 | 0.00 0.00 0.28 | 0.12 0.00 | 2.86 2.46", "N1 | 1.47 -0.85 -1.39 | -0.01 0.01 0.02 | 0.02 0.00 | -1.98 -1.95", "N2 | -1.47 -0.85 -1.39 | 0.01 0.01 0.02 | 0.02 0.00 | -1.98 -1.95", "N3 | 0.00 1.70 -1.39 | 0.00 -0.01 0.02 | 0.02 0.00 | -1.98 -1.95", "Ga3 | 0.00 2.03 1.90 | 0.00 -0.14 -0.06 | 0.14 0.00 | 1.45 1.40", "N4 | -1.59 -0.92 3.78 | 0.01 0.01 -0.02 | 0.03 0.00 | -1.66 -1.66", "N5 | 1.59 -0.92 3.78 | -0.01 0.01 -0.02 | 0.02 0.00 | -1.66 -1.66", "N6 | 0.00 1.84 3.78 | 0.00 -0.01 -0.02 | 0.02 0.00 | -1.66 -1.66"]}, "curves_in_HSE06": {"columns": "x | Q in u½Å | the cell's energy in eV above its own minimum, of Si_Ga–v_N(+3) | of Si_Ga–v_N(+2). Brackets mark a point that the curve leaves out, as one charge's electrons are changing their state there or before it, and a dash one that wasn't obtained.", "points": ["-2.15 | -6.47 | 2.603 | (5.512)", "-1.56 | -4.68 | 1.392 | (4.112)", "-0.99 | -2.98 | 0.584 | 2.786", "-0.46 | -1.38 | 0.130 | 1.636", "0.00 | 0.00 | 0.000 | 0.828", "0.25 | 0.75 | 0.041 | 0.483", "0.50 | 1.50 | 0.168 | 0.223", "0.75 | 2.25 | 0.384 | 0.058", "1.00 | 3.00 | 0.687 | 0.000", "1.39 | 4.18 | (1.042) | 0.154", "1.77 | 5.31 | – | 0.614", "2.15 | 6.44 | – | 1.412", "2.53 | 7.60 | – | 2.610"]}, "host_crystal": {"primitive_cell_Å": ["3.1839 0.0000 0.0000", "-1.5920 2.7574 0.0000", "0.0000 0.0000 5.1846"], "supercell_matrix": [[3, -1, 1], [-2, -3, 2], [1, -2, -2]], "nearest_image_Å": 12.6, "means_over_directions_in_r²SCAN": {"optical_permittivity": 5.43, "static_permittivity": 9.95, "mean_longitudinal_optical_phonon_meV": 91}, "masses_of_one_band_and_valley_in_HSE06": {"electron": {"density_of_states": 0.2, "harmonic_mean": 0.2}, "hole": {"density_of_states": 1.4, "harmonic_mean": 0.51}}}, "notes_on_the_results": {"notes_with_values_in_HSE06_unless_they_name_another_method": ["This Si_Ga–v_N(+3) lies 0.16 eV above the lowest that was found at that charge, and so is metastable. The level between the two charges' lowest states is at 0.25 eV from the valence band's edge.", "Si_Ga–v_N(+3) is never the lowest charge (a negative U), by at least 0.14 eV: +4 and +2 are equal at 0.39 eV from the valence band's edge.", "In the search for starts this pair at +3 and +2 lay above its separated parts at every Fermi level, so there it isn't bound, and would last only while they can't move.", "In r²SCAN the level lies outside the gap, so one of the two charges would give up its carrier to a band."]}, "run_times": ["HSE06 relaxation and search for lower electronic states in our DFT code, 4 runs (155 atoms): 22 to 24 s each on one H200.", "HSE06 in our DFT code: both charges' relaxations, the points of both curves, and the searches for lower electronic states (155 atoms): 150 s on one H200.", "HSE06 relaxation of the perfect supercell, and band edges in the primitive cell, in our DFT code (156 atoms): 19 s on one H200.", "HSE06 electron–phonon couplings with the band edges in our DFT code (155 atoms): 107 s on one H200.", "DD-r²SCAN in our DFT code: both charges' relaxations, the points of both curves, and the searches for lower electronic states (155 atoms): 178 s on one H200.", "DD-r²SCAN relaxation of the perfect supercell, and band edges in the primitive cell, in our DFT code (156 atoms): 17 s on one H200.", "HISS in our DFT code: both charges' relaxations, the points of both curves, and the searches for lower electronic states (155 atoms): 195 s on one H200.", "HISS relaxation of the perfect supercell, and band edges in the primitive cell, in our DFT code (156 atoms): 28 s on one H200.", "r²SCAN in our DFT code: both charges' relaxations, the points of both curves, and the searches for lower electronic states (155 atoms): 624 s on 32 vCPUs (AMD EPYC).", "r²SCAN relaxation of the perfect supercell, and band edges in the primitive cell, in our DFT code (156 atoms): 12 s on one H200."]}